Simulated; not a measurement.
{"material": "P4/mmm MnIr(110) on Pm-3n Nb₃Sn(100)", "family": "joints between two conductors", "design": {"substrate": "Nb3Sn", "film": "MnIr", "fit": 1}, "method": "One abrupt interface between two stoichiometric slabs in vacuum, at 0 K, with the film strained to the substrate. Indices are on the axes of each space group's standard setting. Each crystal was relaxed beforehand in r²SCAN+rVV10 in VASP. The learned potential PET-MAD ranked its faces and endings, and with D3 chose the arrangement, and but for magnetic metals and some other magnets set the film's thinning and inner displacements and each slab's far face, which DFT holds as they are. r²SCAN+rVV10 in our DFT code (PAW, 480 eV, dipole correction) relaxed up to 6 Å on each side of the interface, and the same atoms of each slab alone, for up to three pairs of endings. The values are those of the pair with the highest work of separation less the cost of its two cuts, which is the potential's less what the bare slabs gain in DFT.", "check_against_measurements": {"summary": "The works were compared with published values for 30 pairs. The 6 pairs of solid elements, whose values rest on estimated surface energies, were 0.27 J/m² off (root mean square), but the 24 of a metal on a carbide, nitride or boride, mostly measured as liquid drops and then raised by 28% (the median by which the solid metals' calculated surface energies exceed their liquids' measured surface tensions), were 1.3 J/m² too high on average, and their differences hardly beat predicting none (1.15 against 1.26 J/m²). The work functions of 41 faces, nearly all of elements, were 0.31 eV off, and 0.11 eV too low on average. Works between other compounds, and the distance, are unchecked. About a fifth of the library was added after this comparison: most of its magnets, ordered alloys and semimetals, every crystal of over 24 atoms, and those with Pr, Nd or a noble gas.", "properties": {"work of separation": {"bar": "missed, with an error in a change of 1.18 J/m², against a bar of 0.45 and 1.44 for predicting no change", "least_change_taken_as_resolved": "1.45 J/m²"}, "contact potential": {"bar": "missed, with an error in a change of 0.41 eV, against a bar of 0.30 and 0.82 for predicting no change", "least_change_taken_as_resolved": "0.45 eV"}}}, "warnings": ["r²SCAN often makes a magnetic metal's moments too large, as it may MnIr's.", "Nothing tests how far the two crystals would react in time, or whether this interface could be grown. Other faces, endings or oxygen contents can give very different values."], "substrate": {"formula": "Nb3Sn", "space_group": "Pm-3n", "lattice_lengths_A": [5.291, 5.291, 5.291], "face": "(100)", "cells_in_the_ending": 1, "outer_planes_before_relaxing": "Nb₂Sn, Nb at 1.3 Å, Nb₂Sn at 2.6 Å", "on_the_relaxed_bare_face": "each element's outermost atom lies at a depth of 0.0 Å for Sn and 0.3 Å for Nb", "bare_work_function_eV": 4.14}, "film": {"formula": "MnIr", "space_group": "P4/mmm", "lattice_lengths_A": [2.728, 2.728, 3.598], "face": "(110)", "cells_in_the_ending": 1, "outer_planes_before_relaxing": "MnIr, MnIr at 1.9 Å", "on_the_relaxed_bare_face": "each element's outermost atom lies at a depth of 0.0 Å for Mn and 0.1 Å for Ir", "note": "The lattice lengths are the unstrained crystal's, and the bare levels the strained film's.", "bare_work_function_eV": 4.87}, "fit": "2 cells of MnIr(110) on 1 of Nb₃Sn(100), with [1-1-1] along [010], in 28.0 Å² and 44 atoms; the film is strained by +4.0% and −3.0% in the plane and −0.5% along its normal", "values": {"work_of_separation_J_per_m2": 4.52, "shortest_distance_across_A": 2.65, "contact_potential_eV": 0.72}, "standard_errors": {"work_of_separation_J_per_m2": 0.05, "contact_potential_eV": 0.22, "shortest_distance_across_A": 0.12}, "definitions": {"work_of_separation_J_per_m2": "The energy to part the interface into two relaxed slabs, with the film still strained.", "shortest_distance_across_A": "The shortest distance between an atom of the substrate and one of the film.", "contact_potential_eV": "The film's work function less the substrate's, on the bare faces that join.", "standard_errors": "Rough allowances for tied endings, a field in a slab, charge in r²SCAN's bands or a semimetal's gap on the k-mesh. They aren't statistical, and leave out the method's own error."}, "search": ["the learned potential PET-MAD, with D3's dispersion, relaxed 32 placings of 2 pairs of endings, and has a work of separation of 4.95 J/m² for this one", "Nb₃Sn ends, before relaxing and in one cell of its face, in Nb₂Sn, Nb at 1.3 Å, Nb₂Sn at 2.6 Å", "MnIr ends, before relaxing and in one cell of its face, in MnIr, MnIr at 1.9 Å", "MnIr's (110) is (100) on the fcc-like axes that are often used for it", "the potential has no spin, and was given V in place of Mn", "in the search, magnetic MnIr kept its bulk's structure throughout"], "other_endings": ["in the same DFT with Nb₃Sn ending in Nb, Nb₂Sn at 1.3 Å, Nb at 2.6 Å, which ranks 0.10 J/m² behind: contact potential +1.16 eV and work of separation 4.42 J/m², with a bare work function of 3.70 eV for Nb₃Sn and Ir–Nb nearest across (its joined cell's furthest atom, of Nb, moved 0.36 Å)", "another pair of endings ties with the first, in this ranking or in the potential's alone, so its values could have come first"], "bonding": "shortest distance across 2.65 Å (Ir–Sn, the film's atom first); contacts within 1.17 times their covalent radii and 0.7 Å of both atoms' shortest: Ir–Sn 3.6 per nm² at 2.65 Å, Ir–Nb 14.3 per nm² at 2.68–2.99 Å, Mn–Sn 3.6 per nm² at 2.69 Å, Mn–Nb 17.9 per nm² at 2.85–3.37 Å", "magnetism": ["bulk MnIr is antiferromagnetic, with 3.4 µB on Mn, which came lowest from 6 collinear starts in VASP's r²SCAN before it was relaxed, by 252 meV for each magnetic atom; longer and non-collinear orders weren't tried, and the real crystal's may differ", "in our DFT code's spheres, which differ from VASP's, its magnetic atoms nearest the interface have 3.4 to 3.6 µB on Mn, against 3.9 µB on Mn at the bare face; inside the slab they have 3.4 µB on Mn", "MnIr's cells are counted as magnetic ones, and its slab's moments needn't cancel", "with spins started as in the bulk, the joined cell has 0.1 µB, and its parts 0.2"], "moments_of_the_structures_atoms_bohr_magnetons": [0.08, 0.0, 0.0, -0.0, -0.01, 0.0, 0.0, -0.0, 0.02, -0.01, 0.01, 0.0, 0.0, 0.01, 0.0, -0.0, 0.03, -0.1, -0.06, -0.01, 0.08, -3.88, 3.53, 0.15, 0.01, -3.39, 3.43, -0.01, -0.08, -3.4, 3.63, 0.02, 0.08, -3.88, 3.54, 0.15, 0.02, -3.39, 3.44, -0.01, -0.11, -3.46, 3.42, 0.04], "structure": {"cell_A": [[5.291, 0.0, 0.0], [0.0, 5.291, 0.0], [0.0, 0.0, 38.4]], "symbols": "Nb Nb Nb Sn Nb Nb Nb Sn Nb Nb Nb Sn Nb Nb Nb Sn Nb Nb Nb Sn Ir Mn Mn Ir Ir Mn Mn Ir Ir Mn Mn Ir Ir Mn Mn Ir Ir Mn Mn Ir Ir Mn Mn Ir", "substrate_atoms": 20, "positions_from_the_learned_potential_A": [[5.27, 2.64, 7.49], [2.64, 1.39, 8.76], [2.64, 3.89, 8.75], [5.29, 5.28, 8.47], [0.0, 2.64, 9.92], [1.32, 5.29, 11.25], [3.97, 5.29, 11.25], [2.65, 2.64, 11.37], [0.0, 2.65, 12.62], [2.65, 1.32, 13.94], [2.65, 3.97, 13.94], [0.0, 0.0, 13.94], [0.01, 2.65, 15.3], [1.34, 0.01, 16.55], [3.95, 0.01, 16.54], [2.66, 2.65, 16.56], [0.02, 2.63, 18.05], [2.62, 1.39, 19.21], [2.64, 4.01, 19.14], [5.28, 5.25, 19.04], [5.24, 1.57, 30.91], [2.6, 1.57, 30.91], [1.28, 2.89, 28.99], [1.28, 0.25, 28.99], [5.24, 1.57, 27.07], [2.6, 1.57, 27.07], [1.28, 2.89, 25.16], [1.28, 0.25, 25.16], [5.24, 1.57, 23.24], [2.6, 1.57, 23.24], [1.28, 2.89, 21.32], [1.28, 0.25, 21.32], [2.6, 4.22, 30.91], [5.24, 4.22, 30.91], [3.92, 0.25, 28.99], [3.92, 2.89, 28.99], [2.6, 4.22, 27.07], [5.24, 4.22, 27.07], [3.92, 0.25, 25.16], [3.92, 2.89, 25.16], [2.6, 4.22, 23.24], [5.24, 4.22, 23.24], [3.92, 0.25, 21.32], [3.92, 2.89, 21.32]], "relaxed_positions_A": [[5.27, 2.64, 7.49], [2.64, 1.39, 8.76], [2.64, 3.89, 8.75], [5.29, 5.28, 8.47], [0.0, 2.64, 9.92], [1.32, 5.29, 11.25], [3.97, 5.29, 11.25], [2.65, 2.64, 11.37], [0.0, 2.65, 12.62], [2.65, 1.32, 13.94], [2.65, 3.97, 13.94], [0.0, 0.0, 13.94], [0.01, 2.65, 15.3], [1.33, 0.0, 16.58], [3.97, 0.0, 16.57], [2.65, 2.64, 16.56], [0.01, 2.63, 18.06], [2.59, 1.38, 19.21], [2.64, 4.0, 19.13], [5.26, 5.26, 19.11], [5.22, 1.52, 30.94], [2.58, 1.52, 30.94], [1.25, 2.85, 29.02], [1.25, 0.2, 29.02], [5.22, 1.52, 27.11], [2.58, 1.52, 27.11], [1.26, 2.84, 25.18], [1.25, 0.2, 25.18], [5.23, 1.54, 23.23], [2.58, 1.53, 23.25], [1.08, 2.88, 21.24], [1.33, 0.23, 21.36], [2.58, 4.17, 30.94], [5.22, 4.17, 30.94], [3.9, 0.2, 29.02], [3.9, 2.85, 29.02], [2.58, 4.17, 27.11], [5.22, 4.17, 27.11], [3.89, 0.2, 25.17], [3.9, 2.84, 25.19], [2.58, 4.14, 23.23], [5.22, 4.16, 23.28], [3.94, 0.19, 21.44], [3.8, 2.83, 21.25]], "largest_force_eV_per_A": 0.051}, "run_times": ["structure search with the learned potential PET-MAD and D3 (44 atoms): 114 s on 16 vCPUs (AMD EPYC).", "r²SCAN+rVV10 relaxation of a slab in our DFT code, 5 runs (20 to 44 atoms): 45 to 1,376 s each on 16 vCPUs (AMD EPYC, Intel Xeon).", "r²SCAN+rVV10 single point of a slab in our DFT code, 5 runs (20 to 44 atoms): 20 to 1,211 s each on 16 vCPUs (AMD EPYC, Intel Xeon)."]}